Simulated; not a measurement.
{"formula": "PuCBr", "space_group": "C2/m", "property": "plasma frequency and Fermi velocity", "method": {"name": "r²SCAN+rVV10", "program": "The DFT code and BoltzTraP2 26.3.1", "known_error": "In our tests on 28 metals, its plasma frequencies missed the measured ones by 13% in the median and were mostly too high, most of all in the magnets Fe and FeSn, at 1.7 and 2.6 times the measured."}, "notes": ["BoltzTraP2 interpolated the bands from 4978 irreducible k-points. The sums over the Fermi surface are at 300 K, without spin–orbit coupling. The plasma frequency is Drude's, unscreened. All electrons are taken to have one mean free path λ, which isn't calculated. Correlations that make electrons heavier are left out.", "In reality an actinide's 5f bands are much changed by spin–orbit coupling and by correlation, which are left out, so these figures are only a rough guide wherever those bands reach the Fermi level.", "These are the figures of the magnetic order that is given, and can change much with that order.", "The remaining notes are on the crystal's structure and ground state.", "A partly filled 5f shell has several states in r²SCAN, and a calculation can end in one that is up to 0.1 eV per atom above the lowest, with another gap and another ranking of the magnetic orders. In our tests, r²SCAN's volumes for metals with moments on plutonium ran from 6% too small to 10% too large.", "The ground state's moments on plutonium are the spins alone, without the orbital moments that spin–orbit coupling brings. The real moments on plutonium, and their order, may be quite different, and in many such metals they vanish.", "DFT can miss strong correlation in the 5f bands of plutonium, so the real states at the Fermi level may be quite different.", "The ground state's two gaps alone don't show whether spin–orbit coupling has inverted the bands.", "Without a U, r²SCAN+rVV10 can turn an insulating oxide or halide with moments into a metal.", "r²SCAN+rVV10 can give a metal moments that are too large, or that the real one lacks, and can choose the wrong order."], "caution": "Some of these results are doubtful; see the notes after them.", "values": {"plasma_frequency_eV": 0.54, "rms_fermi_velocity_1e5_m_per_s": 1.74, "resistivity_times_mean_free_path_1e-16_ohm_m2": 392, "lowest_plasma_frequency_eV": 0.03, "highest_plasma_frequency_eV": 0.9, "resistivity_times_mean_free_path_along_best_axis_1e-16_ohm_m2": 151, "resistivity_times_mean_free_path_along_worst_axis_1e-16_ohm_m2": null}, "structure": {"cell": {"a": 6.973, "b": 3.716, "c": 10.077, "beta": 93.8}, "sites": [["Pu", "4i", 0.1432, 0, 0.1497], ["C", "4i", 0.4263, 0, 0.0394], ["Br", "4i", 0.1717, 0, 0.6564]], "relaxed_in": "r²SCAN+rVV10", "starting_structure": "a calculated one from the Open Quantum Materials Database"}, "ground_state": {"method": "r²SCAN+rVV10", "program": "dft", "energy_above_hull_meV_per_atom": 0, "magnetic_order": "antiferromagnetic"}, "notes_on_the_results": {"notes": ["The plasma frequency is 0.90 eV along b, 0.23 along a and 0.03 normal to the ab plane, with a root mean square of 0.54. On their own k-mesh, these sums have 0.079 states per eV and atom at the Fermi level.", "The resistivity times λ is 151 × 10⁻¹⁶ Ω m² along b, 979 along a and 54000 normal to the ab plane, with a harmonic mean of 392. A product of over 999 isn't given as a value, since it is only rough, and the k-mesh's noise can make it far too low.", "A plasma frequency under 0.2 eV may be mostly the k-mesh's noise.", "In this method it has few carriers, whose number rests on a slight overlap of the bands, so these figures are only rough."]}, "run_times": {"this_property": ["r²SCAN+rVV10 single point with band energies, 18 runs (12 atoms, 392 k-points, spin-polarised): from 63 s (bands at 550 k-points) to 4.1 min (bands at 623 k-points) on 16 vCPUs, summing to 50 min.", "BoltzTraP2, band interpolation and Boltzmann transport, 4 runs (12 atoms, 16 bands): from 5 s (598 irreducible k-points) to 15 s (1,651 irreducible k-points) on 4 vCPUs (Intel Xeon), summing to 32 s.", "BoltzTraP2, band interpolation and Boltzmann transport (12 atoms, 16 bands, 4,978 irreducible k-points): 71 s on 32 vCPUs (AMD EPYC).", "Together these used 14 vCPU-hours."]}}